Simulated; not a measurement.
{"formula": "Zr2GaP", "space_group": "P2_1/m", "property": "electric field gradients and quadrupole couplings", "method": {"name": "r²SCAN", "program": "dft", "known_error": "In our tests on 74 crystals, 83 quadrupole couplings of various elements lay typically 10% from the measured ones, and within 25% four times in five, though small ones can be far off."}, "notes": ["The gradients are for atoms at rest. Vzz is the tensor's principal value of largest size. A coupling is the size of eQVzz/h, for the isotope's tabulated quadrupole moment Q (Stone, IAEA, INDC(NDS)-0833, 2021). A site's number counts its element's sites in the structure's order."], "caution": "Some of these results are doubtful; see the notes after them.", "structure": {"cell": {"a": 5.357, "b": 3.735, "c": 7.568, "beta": 110.22}, "sites": [["Zr", "2e", 0.1993, 0.25, 0.4196], ["Zr", "2e", 0.7298, 0.25, 0.9365], ["Ga", "2e", 0.6167, 0.25, 0.2924], ["P", "2e", 0.1266, 0.25, 0.793]], "relaxed_in": "r²SCAN", "starting_structure": "a calculated one from the Alexandria database"}, "values": {"sites": {"Zr1": {"Vzz_1e21_V_per_m2": 1.89, "asymmetry": 0.65, "isotope": "91Zr", "quadrupole_coupling_size_MHz": 8.03, "highest_NQR_line_MHz": 2.25}, "Zr2": {"Vzz_1e21_V_per_m2": 1.48, "asymmetry": 0.51, "isotope": "91Zr", "quadrupole_coupling_size_MHz": 6.31, "highest_NQR_line_MHz": 1.81}, "Ga": {"Vzz_1e21_V_per_m2": -7.57, "asymmetry": 0.25, "Vzz_axis": "at 88° to its shortest bond (to P)", "isotope": "69Ga", "quadrupole_coupling_size_MHz": 31.3, "highest_NQR_line_MHz": 15.8}, "P": {"Vzz_1e21_V_per_m2": -2.75, "asymmetry": 0.98}}}, "ground_state": {"method": "r²SCAN", "program": "dft", "energy_above_hull_meV_per_atom": 97, "magnetic_order": "none"}, "notes_on_the_results": {"notes": ["By Löwdin's projections, Ga's p orbital along the axis of Vzz holds 0.95 electrons, and the two across it 0.75 each on average. These counts move charge from anions to cations, so they compare only between sites with like neighbours, and to about 0.03 electron. In our tests such counts followed large changes of a gradient, but not always those of about 10%.", "At Zr1, Zr2 and P, a coarser mesh of k-points may change the gradient by up to a quarter, or by 0.04 × 10²¹ V/m² where it is small.", "Where the asymmetry is near 1, Vzz's sign and axis say little.", "The remaining notes are on the crystal's structure and ground state.", "The crystal lies 97 meV per atom above another structure of this formula, one built by analogy with a form of La₂GaP, in space group Cmcm."]}, "run_times": {"this_property": ["r²SCAN single point with electric field gradients, 2 runs (8 atoms): 16 s (1,350 k-points) and 36 s (2,816 k-points) on 16 vCPUs (Intel Xeon).", "r²SCAN single point (8 atoms, 630 k-points): 20 s on 16 vCPUs (Intel Xeon).", "Together these used 19 vCPU-minutes."]}}